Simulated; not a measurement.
{"formula": "Ta6Ga5", "space_group": "P6_3/mmc", "property": "optical response and colour of a metal", "method": {"name": "r²SCAN", "program": "dft", "known_error": "In our tests on 21 metals, its reflectance near 633 nm missed the measured one by 4 percentage points in the median, but by 19 to 28 in copper, TiN and AuAl₂, and in an earlier test by 38 in VN."}, "notes": ["The spectrum is that of independent particles, without local fields or spin–orbit coupling. The free electrons' damping isn't calculated, but taken as 0.1 eV. The transitions between bands are smeared by 0.1 eV, and their lifetimes, which would smooth peaks and dips, are left out.", "A reflectance is a flat surface's at normal incidence, and the colour is that of its mirror reflection in daylight. They and ε are means over polarisations. The film is free-standing and has that mean ε, and the sunlight is AM1.5G. The sphere is far smaller than the wavelength, and a value for a range is a mean over photon energy.", "The lowest plasmon is taken as the first energy at which ε₁ rises through zero with an ε₂ under 2, or under 5 if that zero is sharp. The strongest peak of energy loss can lie far higher. Over 8 eV ε₁ often grazes zero, so the plasmon can be many eV wide, and another zero could have counted. Its energy hasn't been tested against measurement."], "structure": {"cell": {"a": 8.882, "c": 5.442}, "sites": [["Ta", "6g", 0.5, 0, 0], ["Ta", "6h", 0.1527, 0.3054, 0.25], ["Ga", "2a", 0, 0, 0], ["Ga", "2c", "1/3", "2/3", 0.25], ["Ga", "6h", 0.7944, 0.5888, 0.25]], "relaxed_in": "r²SCAN", "starting_structure": "a calculated one from the Materials Project"}, "values": {"unscreened_plasma_energy_of_free_electrons_eV": 2.86, "least_unscreened_plasma_energy_over_polarisations_eV": 2.67, "polarisation_of_plasmon_and_onset": "along c", "lowest_plasmon_eV": 19.47, "interband_onset_eV": null, "reflectance_percent": {"450 nm": 47, "550 nm": 51, "633 nm": 53, "650 nm": 53}, "permittivity_at_633_nm": {"ε1": 4.0, "ε2": 23}, "interband_ε2": {"0.5 eV": 45, "0.75 eV": 36, "1 eV": 35, "1.25 eV": 31, "1.5 eV": 27, "2 eV": 22, "3 eV": 16, "5 eV": 11}, "colour_CIELAB": {"L*": 77, "a*": 0, "b*": 4, "C*": 4}, "sunlight_absorbed_by_an_opaque_piece_percent": 46, "daylight_through_a_10_nm_film_percent": 22, "width_of_hyperbolic_range_eV": 0.0, "absorption_of_a_small_sphere_in_water_um2_per_um3": {"400 to 700 nm": 12, "700 to 1350 nm": 4.4}, "mean_interband_ε2_from_800_to_2500_nm": 34}, "ground_state": {"method": "r²SCAN", "program": "dft", "energy_above_hull_meV_per_atom": 82, "magnetic_order": "none"}, "notes_on_the_results": {"notes": ["The free electrons' plasma energy is 2.86 eV (2.7 across c and 3.2 along c). The plasmon is given for light polarised along c, where the crystal conducts best. That polarisation's ε₁ first rises through zero at 0.71 eV, but with an ε₂ of 43 that is too damped to count as a plasmon. The lowest zero that is sharp, or has little loss, is the plasmon at 19.47 eV.", "For light polarised along c, the ε₂ of the transitions between bands is already over 1 at 0.3 eV, the lowest energy that is looked at, so no onset is given. A clear window, in which it stays under 1 just above the plasmon, is looked for only where the plasmon lies under 5 eV.", "At 633 nm, depending on the polarisation, it reflects 52% across c and 56% along c, a contrast of 4 points.", "The absorption of a small sphere of it in water has no strong, clear peak between 0.5 and 5 eV, but rises to 46 μm² per μm³ by 5 eV. The sphere's plasmon needs ε₁ near −3.5 and a small ε₂.", "From 5.68 eV to 6.09 eV, ε₁ is negative for one polarisation and positive for another, and that is the widest of several such stretches. But to count as hyperbolic it has to be larger in size than ε₂ in both, and no such range is 0.05 eV wide. Within that stretch it comes nearest at 5.74 eV, where ε is −0.45 + 10i across c and 0.60 + 13i along c."]}, "run_times": {"this_property": ["r²SCAN single point with independent-particle optics (22 atoms, 200 k-points, 170 empty bands): 53 min on 4 vCPUs (AMD EPYC)."]}}